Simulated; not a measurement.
{"formula": "CaFeN3", "space_group": "Cmcm", "property": "magnetic moments under pressure", "method": {"name": "r²SCAN, from cells of slightly less and more volume with the shape and atoms relaxed, at 0 K", "program": "dft", "known_error": "In our tests of r²SCAN on three strongly magnetic metals, the net moment's fall with pressure was within 12% of the measured one in two of them, but three times too small in YFe₂, and in 29 crystals whose d ln m/d ln V was 1 or more, another meta-GGA found no magnetic order in half, and typically differed by a factor of two in the rest."}, "notes": ["The remaining notes are on the crystal's structure and ground state.", "r²SCAN can give a metal moments that are too large, or that the real one lacks, and can choose the wrong order."], "caution": "Some of these results are doubtful; see the notes after them.", "values": {"log_moment_slope_with_log_volume": 1.3, "hydrostatic_bulk_modulus_GPa": 90.4}, "structure": {"cell": {"a": 3.964, "b": 11.344, "c": 5.668}, "sites": [["Ca", "4c", 0, 0.3895, 0.25], ["Fe", "4c", 0, 0.0994, 0.25], ["N", "4a", 0, 0, 0], ["N", "8g", 0.1539, 0.7062, 0.25]], "relaxed_in": "r²SCAN", "starting_structure": "a calculated one from the Alexandria database"}, "ground_state": {"method": "r²SCAN", "program": "dft", "energy_above_hull_meV_per_atom": 101, "magnetic_order": "antiferromagnetic"}, "notes_on_the_results": {"notes": ["With 2% less and more volume (steps of 0.02 in ln V), and the shape and atoms relaxed, in the same magnetic order, the pressure changes by +1.87 and −1.74 GPa, which is a bulk modulus of 90.4 GPa. Each 1% of volume changes a by 0.22%, b by 0.31% and c by 0.47%.", "The integral of the spin density's size, which is 0.70 μB per atom, changes by −2.70% when squeezed and by +2.49% when stretched, so d ln m/d ln V is 1.30.", "Its elastic constants didn't settle whether the structure is mechanically stable, and these results are for it with its symmetry kept.", "The remaining notes are on the crystal's structure and ground state.", "The ground state's bands, in r²SCAN, touch or overlap only slightly, and that functional can close a real gap."]}, "run_times": {"this_property": ["r²SCAN relaxation in a fixed cell, 6 runs (10 atoms, 648 k-points, spin-polarised): from 19 s (2 steps) to 46 s (5 steps) on 16 vCPUs (AMD EPYC), summing to 3.2 min."]}}